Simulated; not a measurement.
{"material": "ScAs on N-terminated diamond(110)", "family": "contacts to diamond", "design": {"semiconductor": "diamond", "face": "(110)", "contact": "ScAs", "termination": "N"}, "name": "ScAs on N-terminated diamond(110)", "semiconductor": "diamond", "semiconductor_face": "(110)", "contact": "ScAs", "contact_structure": "rock salt", "contact_space_group": "Fm-3m", "spin": "none, so any magnetic order is left out", "terminating_element": "N", "segregated_element": null, "method": "Periodic cells of alternating semiconductor and contact, each with two interfaces and its own orientation of the contact, which takes the strain. The learned potential PET-MAD chose each cell's endings and arrangement. Our DFT code then relaxed all but the semiconductor's middle in r²SCAN (PAW, 480 eV). A barrier joins r²SCAN's Fermi level to the bulk's HSE06 band edges through the electrostatic potential in that middle, with spin–orbit coupling in the valence edge. It and the interface energy are means of the cell's two interfaces. The interface energy is against the bulk semiconductor and the strained contact, whose strain energy is the learned potential's, at the chemical potentials given, which are in the middle of any range that is left free, and against the pure element for any added atoms. That with no reservoir has each cell at the potentials that favour it least, of those that the two crystals allow. A relaxation has settled once its forces are under 0.12 eV/Å and the next step promises under 0.03 eV, or once they are under 0.35 eV/Å and two steps have gained under 0.03 eV.", "check_against_measurements": {"summary": "This method failed its comparison with measurements on such contacts. Against published hole barriers of 38 contacts on bare or terminated diamond, it was 0.62 eV off (root mean square), and 0.31 eV too high on average. The difference between two contacts or terminations was 0.66 eV off, which ties with the 0.67 eV of predicting none. Compounds and interface energies are unchecked. That comparison came before terminated faces were made to keep their order, and a rerun of most of those cases was no better. The calculated gap is 5.30 eV, against a measured 5.47 (as quoted by Baumann and Nemanich, Journal of Applied Physics 83, 2072, 1998). So these values are this method's, and aren't known to be a real contact's.", "properties": {}}, "notes": ["with one cell, the barrier is that of the arrangement found, and another search could give a different one", "arsenic's chemical potential is against its layers as r²SCAN relaxed them, which lie much further apart than in grey arsenic", "every interface is clean and at 0 K; the search lets the outer 3 to 4 Å of each crystal mix, which for a reactive metal can take up most or all of the contact, as that may be only 11 Å thick", "the search is short and can miss the lowest arrangement, and the barriers have no image lowering or band bending", "the k-mesh is shifted to leave out the zone's centre, so states at a band's very edge aren't sampled; a negative barrier means that the Fermi level lies in the band, and its size is rough", "VASP supplied the band edges' small steps from the k-mesh to the true extrema, and the spin–orbit shift", "each face has one terminating atom for each of its outer atoms, and the search favoured arrangements that keep that layer on it under the contact"], "electron_barrier_eV": 2.75, "hole_barrier_eV": 2.54, "hse06_band_gap_eV": 5.3, "interface_energy_J_per_m2": 3.92, "interface_energy_with_no_reservoir_J_per_m2": 4.88, "values_are": "means over the cells", "cells_without_a_result": 0, "barrier_standard_error_eV": 0.17, "barrier_standard_error_is": "from the 0.17 eV by which such a contact's cells usually scatter", "chemical_potentials_against_the_elements_eV": {"C": 0.0, "Sc": -1.61, "As": -1.61}, "cells": [{"contact_face": "(111)", "contact_strains_percent": [6.2, -2.5], "area_angstrom2": 53.8, "formula": "C180As16N24Sc20", "electron_barrier_eV": 2.75, "hole_barrier_eV": 2.54, "interface_energy_J_per_m2": 3.92, "k_mesh": [4, 4, 1], "largest_force_eV_per_angstrom": 0.295, "relaxation_settled": true, "thickest_mixed_layer_angstrom": 0.0, "contact_atoms": 36, "contact_atoms_over_3.6_angstrom_from_the_semiconductors": 28, "structure_from_the_learned_potential": {"lattice_angstrom": [[0.0, 7.121, 0.0], [-7.553, 0.0, 0.0], [2.51, 2.535, 35.841]], "species": ["Sc", "Sc", "Sc", "Sc", "As", "As", "As", "As", "Sc", "Sc", "Sc", "Sc", "N", "N", "N", "N", "N", "N", "N", "N", "N", "N", "N", "N", "C", "C", "C", "C", "C", "C", "C", "C", "C", "C", "C", "C", "C", "C", "C", "C", "C", "C", "C", "C", "C", "C", "C", "C", "C", "C", "C", "C", "C", "C", "C", "C", "C", "C", "C", "C", "C", "C", "C", "C", "C", "C", "C", "C", "C", "C", "C", "C", "C", "C", "C", "C", "C", "C", "C", "C", "C", "C", "C", "C", "C", "C", "C", "C", "C", "C", "C", "C", "C", "C", "C", "C", "C", "C", "C", "C", "C", "C", "C", "C", "C", "C", "C", "C", "C", "C", "C", "C", "C", "C", "C", "C", "C", "C", "C", "C", "C", "C", "C", "C", "C", "C", "C", "C", "C", "C", "C", "C", "C", "C", "C", "C", "C", "C", "C", "C", "C", "C", "C", "C", "C", "C", "C", "C", "C", "C", "C", "C", "C", "C", "C", "C", "C", "C", "C", "C", "C", "C", "C", "C", "C", "C", "C", "C", "C", "C", "C", "C", "C", "C", "C", "C", "C", "C", "C", "C", "C", "C", "C", "C", "C", "C", "C", "C", "C", "C", "C", "C", "C", "C", "C", "C", "C", "C", "C", "C", "C", "C", "C", "C", "N", "N", "N", "N", "N", "N", "N", "N", "N", "N", "N", "N", "Sc", "Sc", "Sc", "Sc", "As", "As", "As", "As", "Sc", "Sc", "Sc", "Sc", "As", "As", "As", "As", "Sc", "Sc", "Sc", "Sc", "As", "As", "As", "As"], "cartesian_positions_angstrom": [[-1.561, 3.364, -15.447], [-3.465, 6.927, -15.448], [-5.363, 3.353, -15.407], [-7.216, 6.913, -15.406], [-1.578, 1.036, -13.877], [-3.451, 4.596, -13.878], [-7.291, 4.514, -13.816], [-5.292, 0.953, -13.814], [-1.628, 5.93, -12.338], [-3.404, 2.371, -12.339], [-7.18, 2.068, -12.306], [-5.403, 5.625, -12.308], [-0.552, 6.912, -10.712], [-4.484, 3.354, -10.713], [-2.834, 6.916, -10.689], [-2.213, 3.36, -10.694], [-1.71, 4.543, -10.684], [-0.696, 1.101, -10.685], [-4.344, 4.664, -10.686], [-3.332, 0.983, -10.688], [-5.504, 7.032, -10.655], [-7.093, 3.482, -10.655], [-6.01, 1.089, -10.649], [-6.586, 4.658, -10.651], [-0.224, 6.215, -9.446], [-4.809, 2.656, -9.447], [-4.005, 5.358, -9.436], [-1.032, 1.792, -9.436], [-2.697, 6.204, -9.43], [-2.335, 2.649, -9.432], [-1.454, 5.283, -9.414], [-6.475, 5.369, -9.409], [-6.111, 1.807, -9.41], [-3.579, 1.718, -9.412], [-5.238, 6.29, -9.394], [-7.352, 2.729, -9.397], [-1.225, 0.889, -8.188], [-5.001, 3.561, -8.195], [-0.03, 7.118, -8.189], [-3.81, 4.451, -8.19], [-2.54, 7.107, -8.182], [-2.497, 3.548, -8.18], [-6.314, 4.463, -8.172], [-1.286, 4.433, -8.17], [-6.272, 0.907, -8.169], [-3.746, 0.869, -8.167], [-5.065, 0.016, -8.159], [-7.522, 3.578, -8.158], [-7.549, 6.229, -6.924], [-5.031, 2.668, -6.929], [-1.257, 1.78, -6.923], [-2.521, 2.66, -6.923], [-2.513, 6.227, -6.922], [-1.259, 5.342, -6.918], [-3.773, 1.769, -6.918], [-5.034, 6.233, -6.911], [-7.555, 2.677, -6.91], [-3.774, 5.343, -6.926], [-6.287, 5.343, -6.915], [-6.302, 1.787, -6.912], [-1.259, 0.89, -5.666], [-2.52, 3.554, -5.666], [-0.002, 7.12, -5.661], [-2.516, 7.119, -5.663], [-5.035, 7.122, -5.66], [-1.259, 4.447, -5.663], [-5.03, 3.56, -5.666], [-7.552, 3.562, -5.655], [-6.295, 0.89, -5.661], [-3.774, 4.451, -5.663], [-3.776, 0.89, -5.654], [-6.29, 4.447, -5.66], [-1.258, 1.781, -4.406], [-7.553, 6.227, -4.405], [-6.292, 1.779, -4.404], [-3.777, 5.346, -4.404], [-1.26, 5.339, -4.402], [-3.776, 1.783, -4.4], [-2.518, 2.672, -4.402], [-5.036, 6.236, -4.404], [-2.517, 6.233, -4.403], [-6.292, 5.34, -4.405], [0.002, 2.67, -4.404], [-5.035, 2.673, -4.404], [0.0, 0.0, -3.147], [-1.259, 4.451, -3.147], [0.0, 3.561, -3.147], [-1.259, 0.89, -3.147], [-5.036, 0.0, -3.147], [-6.294, 4.451, -3.147], [-5.036, 3.561, -3.147], [-6.294, 0.89, -3.147], [-2.518, 0.0, -3.147], [-3.777, 4.451, -3.147], [-2.518, 3.561, -3.147], [-3.777, 0.89, -3.147], [-6.294, 1.78, -1.888], [0.0, 6.231, -1.888], [-6.294, 5.341, -1.888], [0.0, 2.67, -1.888], [-3.777, 1.78, -1.888], [-5.036, 6.231, -1.888], [-3.777, 5.341, -1.888], [-5.036, 2.67, -1.888], [-1.259, 1.78, -1.888], [-2.518, 6.231, -1.888], [-1.259, 5.341, -1.888], [-2.518, 2.67, -1.888], [-5.036, 3.561, -0.629], [-6.294, 0.89, -0.629], [-5.036, 0.0, -0.629], [-6.294, 4.451, -0.629], [-2.518, 3.561, -0.629], [-3.777, 0.89, -0.629], [-2.518, 0.0, -0.629], [-3.777, 4.451, -0.629], [0.0, 3.561, -0.629], [-1.259, 0.89, -0.629], [0.0, 0.0, -0.629], [-1.259, 4.451, -0.629], [-3.777, 5.341, 0.629], [-5.036, 2.67, 0.629], [-3.777, 1.78, 0.629], [-5.036, 6.231, 0.629], [-1.259, 5.341, 0.629], [-2.518, 2.67, 0.629], [-1.259, 1.78, 0.629], [-2.518, 6.231, 0.629], [-6.294, 5.341, 0.629], [-7.553, 2.67, 0.629], [-6.294, 1.78, 0.629], [-7.553, 6.231, 0.629], [-2.518, 0.0, 1.888], [-3.777, 4.451, 1.888], [-2.518, 3.561, 1.888], [-3.777, 0.89, 1.888], [0.0, 0.0, 1.888], [-1.259, 4.451, 1.888], [0.0, 3.561, 1.888], [-1.259, 0.89, 1.888], [-5.036, 0.0, 1.888], [-6.294, 4.451, 1.888], [-5.036, 3.561, 1.888], [-6.294, 0.89, 1.888], [-1.259, 1.78, 3.147], [-2.518, 6.231, 3.147], [-1.259, 5.341, 3.147], [-2.518, 2.67, 3.147], [-6.294, 1.78, 3.147], [-7.553, 6.231, 3.147], [-6.294, 5.341, 3.147], [-7.553, 2.67, 3.147], [-3.777, 1.78, 3.147], [-5.036, 6.231, 3.147], [-3.777, 5.341, 3.147], [-5.036, 2.67, 3.147], [-2.517, 0.001, 4.403], [-6.296, 4.454, 4.402], [0.001, 3.558, 4.403], [-3.776, 0.892, 4.405], [-1.26, 0.892, 4.402], [-7.553, 0.002, 4.4], [-5.039, 3.562, 4.404], [-3.776, 4.448, 4.405], [-2.516, 3.559, 4.409], [-5.033, 0.001, 4.407], [-6.292, 0.891, 4.41], [-1.259, 4.45, 4.409], [-6.295, 5.343, 5.655], [-0.004, 2.666, 5.658], [-1.258, 1.777, 5.658], [-2.52, 6.233, 5.658], [-3.782, 1.784, 5.664], [-7.549, 6.23, 5.653], [-3.773, 5.346, 5.66], [-5.034, 2.674, 5.661], [-5.034, 6.231, 5.665], [-6.294, 1.782, 5.672], [-1.259, 5.346, 5.667], [-2.519, 2.667, 5.668], [-6.325, 4.437, 6.9], [-1.228, 0.869, 6.902], [-7.532, 3.549, 6.911], [-2.548, 0.017, 6.908], [-5.007, 3.581, 6.91], [-0.018, 7.105, 6.91], [-3.755, 0.904, 6.924], [-3.797, 4.463, 6.918], [-5.067, 7.121, 6.928], [-6.259, 0.888, 6.931], [-1.295, 4.452, 6.928], [-2.485, 3.56, 6.929], [-6.492, 5.282, 8.14], [-1.056, 1.719, 8.139], [-7.37, 2.648, 8.151], [-2.711, 6.293, 8.155], [-4.84, 2.733, 8.157], [-0.178, 6.209, 8.152], [-3.954, 5.366, 8.168], [-3.595, 1.808, 8.174], [-5.257, 6.222, 8.179], [-2.288, 2.659, 8.177], [-6.068, 1.792, 8.189], [-1.483, 5.354, 8.187], [-7.262, 3.362, 9.396], [-0.289, 6.922, 9.396], [-6.75, 4.537, 9.402], [-0.799, 0.978, 9.401], [-4.586, 3.48, 9.428], [-5.595, 6.912, 9.43], [-1.951, 3.348, 9.429], [-2.968, 7.037, 9.429], [-4.077, 4.662, 9.434], [-3.473, 1.099, 9.436], [-5.738, 1.1, 9.457], [-1.818, 4.658, 9.455], [-6.661, 5.952, 11.053], [-0.884, 2.389, 11.054], [-2.885, 5.645, 11.084], [-4.661, 2.089, 11.086], [-0.993, 7.06, 12.564], [-6.552, 3.499, 12.564], [-4.709, 6.979, 12.623], [-2.834, 3.418, 12.624], [-0.924, 4.661, 14.148], [-6.623, 1.099, 14.148], [-2.821, 1.087, 14.186], [-4.726, 4.648, 14.186], [-4.726, 2.288, 15.724], [-2.824, 5.849, 15.725], [-0.94, 2.304, 15.716], [-6.611, 5.864, 15.716], [-0.944, 7.055, 17.292], [-6.61, 3.493, 17.291], [-4.72, 7.055, 17.29], [-2.834, 3.495, 17.289], [-6.604, 1.14, 18.863], [-4.719, 4.684, 18.872], [-2.838, 1.124, 18.873], [-0.954, 4.701, 18.862]]}, "structure_relaxed_in_r2scan": {"lattice_angstrom": [[0.0, 7.121, 0.0], [-7.553, 0.0, 0.0], [2.518, 2.58, 35.892]], "species": ["Sc", "Sc", "Sc", "Sc", "As", "As", "As", "As", "Sc", "Sc", "Sc", "Sc", "N", "N", "N", "N", "N", "N", "N", "N", "N", "N", "N", "N", "C", "C", "C", "C", "C", "C", "C", "C", "C", "C", "C", "C", "C", "C", "C", "C", "C", "C", "C", "C", "C", "C", "C", "C", "C", "C", "C", "C", "C", "C", "C", "C", "C", "C", "C", "C", "C", "C", "C", "C", "C", "C", "C", "C", "C", "C", "C", "C", "C", "C", "C", "C", "C", "C", "C", "C", "C", "C", "C", "C", "C", "C", "C", "C", "C", "C", "C", "C", "C", "C", "C", "C", "C", "C", "C", "C", "C", "C", "C", "C", "C", "C", "C", "C", "C", "C", "C", "C", "C", "C", "C", "C", "C", "C", "C", "C", "C", "C", "C", "C", "C", "C", "C", "C", "C", "C", "C", "C", "C", "C", "C", "C", "C", "C", "C", "C", "C", "C", "C", "C", "C", "C", "C", "C", "C", "C", "C", "C", "C", "C", "C", "C", "C", "C", "C", "C", "C", "C", "C", "C", "C", "C", "C", "C", "C", "C", "C", "C", "C", "C", "C", "C", "C", "C", "C", "C", "C", "C", "C", "C", "C", "C", "C", "C", "C", "C", "C", "C", "C", "C", "C", "C", "C", "C", "C", "C", "C", "C", "C", "C", "N", "N", "N", "N", "N", "N", "N", "N", "N", "N", "N", "N", "Sc", "Sc", "Sc", "Sc", "As", "As", "As", "As", "Sc", "Sc", "Sc", "Sc", "As", "As", "As", "As", "Sc", "Sc", "Sc", "Sc", "As", "As", "As", "As"], "cartesian_positions_angstrom": [[-1.573, 3.359, -15.481], [-3.462, 6.92, -15.481], [-5.371, 3.335, -15.44], [-7.218, 6.895, -15.44], [-1.572, 1.036, -13.93], [-3.463, 4.596, -13.929], [-7.3, 4.484, -13.831], [-5.288, 0.924, -13.831], [-1.638, 5.942, -12.349], [-3.398, 2.38, -12.349], [-7.185, 2.014, -12.301], [-5.403, 5.577, -12.303], [-0.524, 6.916, -10.717], [-4.51, 3.356, -10.713], [-2.895, 6.919, -10.699], [-2.139, 3.361, -10.703], [-1.722, 4.594, -10.671], [-0.732, 1.102, -10.68], [-4.303, 4.665, -10.683], [-3.31, 1.033, -10.672], [-5.504, 6.978, -10.654], [-7.083, 3.42, -10.655], [-5.936, 1.08, -10.663], [-6.65, 4.642, -10.664], [-0.223, 6.227, -9.446], [-4.814, 2.661, -9.445], [-4.0, 5.342, -9.428], [-1.037, 1.786, -9.428], [-2.718, 6.223, -9.426], [-2.321, 2.666, -9.431], [-1.466, 5.305, -9.41], [-6.495, 5.345, -9.408], [-6.097, 1.783, -9.408], [-3.569, 1.743, -9.411], [-5.245, 6.265, -9.397], [-7.343, 2.705, -9.398], [-1.228, 0.888, -8.185], [-5.007, 3.556, -8.188], [-0.032, 7.119, -8.188], [-3.81, 4.444, -8.185], [-2.54, 7.116, -8.179], [-2.495, 3.555, -8.182], [-6.32, 4.452, -8.17], [-1.289, 4.435, -8.168], [-6.27, 0.89, -8.171], [-3.744, 0.878, -8.167], [-5.064, 0.01, -8.161], [-7.522, 3.566, -8.159], [-7.555, 6.23, -6.924], [-5.036, 2.669, -6.923], [-1.257, 1.78, -6.925], [-2.519, 2.665, -6.925], [-2.517, 6.228, -6.92], [-1.26, 5.342, -6.923], [-3.778, 1.781, -6.919], [-5.035, 6.229, -6.916], [-7.554, 2.671, -6.908], [-3.777, 5.34, -6.928], [-6.293, 5.344, -6.92], [-6.298, 1.782, -6.922], [-1.258, 0.891, -5.665], [-2.521, 3.562, -5.67], [-0.001, 7.123, -5.666], [-2.516, 7.123, -5.662], [-5.036, 7.124, -5.664], [-1.264, 4.453, -5.664], [-5.035, 3.566, -5.665], [-7.554, 3.568, -5.659], [-6.297, 0.892, -5.663], [-3.776, 4.455, -5.666], [-3.775, 0.89, -5.662], [-6.293, 4.456, -5.66], [-1.261, 1.781, -4.405], [-7.552, 6.233, -4.406], [-6.295, 1.781, -4.406], [-3.778, 5.342, -4.404], [-1.257, 5.343, -4.406], [-3.776, 1.783, -4.404], [-2.517, 2.674, -4.411], [-5.035, 6.234, -4.406], [-2.518, 6.228, -4.408], [-6.293, 5.345, -4.403], [-0.002, 2.671, -4.404], [-5.037, 2.671, -4.408], [0.0, 0.0, -3.147], [-1.259, 4.451, -3.147], [0.0, 3.561, -3.147], [-1.259, 0.89, -3.147], [-5.036, 0.0, -3.147], [-6.294, 4.451, -3.147], [-5.036, 3.561, -3.147], [-6.294, 0.89, -3.147], [-2.518, 0.0, -3.147], [-3.777, 4.451, -3.147], [-2.518, 3.561, -3.147], [-3.777, 0.89, -3.147], [-6.294, 1.78, -1.888], [0.0, 6.231, -1.888], [-6.294, 5.341, -1.888], [0.0, 2.67, -1.888], [-3.777, 1.78, -1.888], [-5.036, 6.231, -1.888], [-3.777, 5.341, -1.888], [-5.036, 2.67, -1.888], [-1.259, 1.78, -1.888], [-2.518, 6.231, -1.888], [-1.259, 5.341, -1.888], [-2.518, 2.67, -1.888], [-5.036, 3.561, -0.629], [-6.294, 0.89, -0.629], [-5.036, 0.0, -0.629], [-6.294, 4.451, -0.629], [-2.518, 3.561, -0.629], [-3.777, 0.89, -0.629], [-2.518, 0.0, -0.629], [-3.777, 4.451, -0.629], [0.0, 3.561, -0.629], [-1.259, 0.89, -0.629], [0.0, 0.0, -0.629], [-1.259, 4.451, -0.629], [-3.777, 5.341, 0.629], [-5.036, 2.67, 0.629], [-3.777, 1.78, 0.629], [-5.036, 6.231, 0.629], [-1.259, 5.341, 0.629], [-2.518, 2.67, 0.629], [-1.259, 1.78, 0.629], [-2.518, 6.231, 0.629], [-6.294, 5.341, 0.629], [-7.553, 2.67, 0.629], [-6.294, 1.78, 0.629], [-7.553, 6.231, 0.629], [-2.518, 0.0, 1.888], [-3.777, 4.451, 1.888], [-2.518, 3.561, 1.888], [-3.777, 0.89, 1.888], [0.0, 0.0, 1.888], [-1.259, 4.451, 1.888], [0.0, 3.561, 1.888], [-1.259, 0.89, 1.888], [-5.036, 0.0, 1.888], [-6.294, 4.451, 1.888], [-5.036, 3.561, 1.888], [-6.294, 0.89, 1.888], [-1.259, 1.78, 3.147], [-2.518, 6.231, 3.147], [-1.259, 5.341, 3.147], [-2.518, 2.67, 3.147], [-6.294, 1.78, 3.147], [-7.553, 6.231, 3.147], [-6.294, 5.341, 3.147], [-7.553, 2.67, 3.147], [-3.777, 1.78, 3.147], [-5.036, 6.231, 3.147], [-3.777, 5.341, 3.147], [-5.036, 2.67, 3.147], [-2.519, 0.002, 4.404], [-6.295, 4.451, 4.404], [-0.002, 3.562, 4.405], [-3.779, 0.889, 4.406], [-1.26, 0.89, 4.404], [-7.551, 0.003, 4.404], [-5.037, 3.563, 4.403], [-3.775, 4.448, 4.404], [-2.516, 3.561, 4.406], [-5.036, -0.0, 4.405], [-6.291, 0.89, 4.407], [-1.26, 4.452, 4.409], [-6.295, 5.342, 5.657], [-0.006, 2.667, 5.66], [-1.261, 1.779, 5.658], [-2.517, 6.234, 5.661], [-3.782, 1.784, 5.665], [-7.551, 6.228, 5.658], [-3.772, 5.346, 5.661], [-5.038, 2.674, 5.66], [-5.036, 6.23, 5.664], [-6.295, 1.784, 5.665], [-1.26, 5.344, 5.669], [-2.519, 2.669, 5.665], [-6.326, 4.444, 6.904], [-1.231, 0.883, 6.906], [-7.53, 3.56, 6.91], [-2.548, 0.011, 6.911], [-5.007, 3.574, 6.91], [-0.028, 7.118, 6.91], [-3.753, 0.893, 6.925], [-3.802, 4.457, 6.922], [-5.069, 7.123, 6.924], [-6.265, 0.892, 6.929], [-1.295, 4.452, 6.931], [-2.49, 3.561, 6.926], [-6.502, 5.308, 8.139], [-1.054, 1.748, 8.14], [-7.36, 2.669, 8.151], [-2.725, 6.269, 8.155], [-4.834, 2.712, 8.154], [-0.197, 6.227, 8.153], [-3.976, 5.35, 8.171], [-3.584, 1.792, 8.17], [-5.259, 6.23, 8.169], [-2.3, 2.67, 8.173], [-6.076, 1.792, 8.184], [-1.48, 5.35, 8.188], [-7.198, 3.376, 9.404], [-0.363, 6.935, 9.405], [-6.762, 4.598, 9.398], [-0.797, 1.037, 9.4], [-4.574, 3.422, 9.414], [-5.562, 6.914, 9.421], [-1.993, 3.353, 9.424], [-2.98, 6.982, 9.414], [-4.155, 4.654, 9.443], [-3.4, 1.093, 9.441], [-5.774, 1.101, 9.454], [-1.784, 4.66, 9.458], [-6.664, 6.003, 11.043], [-0.892, 2.44, 11.044], [-2.897, 5.636, 11.092], [-4.658, 2.072, 11.09], [-1.007, 7.092, 12.574], [-6.547, 3.531, 12.572], [-4.723, 6.979, 12.671], [-2.833, 3.418, 12.671], [-0.924, 4.678, 14.182], [-6.63, 1.119, 14.182], [-2.833, 1.094, 14.224], [-4.721, 4.654, 14.224], [-4.733, 2.305, 15.756], [-2.82, 5.865, 15.756], [-0.942, 2.325, 15.748], [-6.612, 5.886, 15.748], [-0.941, 7.082, 17.317], [-6.613, 3.522, 17.317], [-4.717, 7.07, 17.318], [-2.836, 3.509, 17.318], [-6.597, 1.166, 18.879], [-4.719, 4.706, 18.887], [-2.835, 1.146, 18.887], [-0.956, 4.727, 18.879]]}}], "notes_on_the_results": {"notes": ["the search could add or remove atoms at the chemical potentials given, as if from a reservoir, and the interface energy includes what that gained; had the two crystals been their only source, with pure elements left over, the same cells would give 4.88 J/m², or less if those elements reacted in turn"]}, "run_times": ["structure search with the learned potential PET-MAD (240 atoms): 1,313 s on 16 vCPUs (AMD EPYC).", "r²SCAN relaxation in our DFT code (240 atoms): 189 s on 16 vCPUs (AMD EPYC).", "r²SCAN single point in our DFT code (240 atoms): 533 s on 16 vCPUs (AMD EPYC)."]}